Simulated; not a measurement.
{"title": "Diffusion of Cu through TaC, by Ta vacancies", "series": ["Cu in conducting carbides, on a metal's site", "Guests in TaC, on the Ta site"], "method": "Plane-wave PAW DFT in our DFT code, in a neutral periodic cell of the ideal crystal, of fixed size, at 0 K, with no zero-point energy or spin–orbit coupling. The learned potentials PET-MAD-S 1.6 and PET-OMat-S 1.0 proposed starting structures, and give none of the values. r²SCAN relaxed them with quicker settings: a 2×2×2 k-mesh, a smearing of 0.2 eV, coarser grids, larger cores for a host's late metals, and plane waves that fade out around 390 eV. r²SCAN's energies are single points at those structures, on a 5×5×5 mesh (interpolated from a coarser one) with that cutoff at 450 eV and a search for lower electronic and magnetic states, and are extrapolated from a smearing of 0.1 eV to none. PBEsol, RPBE and optB86b-vdW gave single points on the coarse mesh, with spin only where r²SCAN has moments and with those structures stretched to each one's own lattice, and take r²SCAN's correction for the mesh. HSE06 did likewise at r²SCAN's lattice, for r²SCAN's lowest form and highest saddle alone, though a hybrid on so coarse a mesh is unreliable in a conductor. Tantalum has 13 valence electrons.", "search": "As the barrier was high, each potential led a search of its own. In the one that is kept, the potential found 15 forms and tried 130 paths between them. Over both, r²SCAN made 44 relaxations, screened the saddles that could matter by single points, and made 17 climbing-image elastic bands, from bent starts. No saddle's vibrations were calculated. The search allows one vacancy, within 5.7 Å of the guest, and at most one host atom on a wrong site, so it leaves out clusters of vacancies. This is diffusion through the perfect lattice, while in a real film grain boundaries are often much faster.", "definitions": "The migration barrier is the highest saddle of the lowest path found on which the guest can travel without end, over the defect's lowest form. The pair has to travel as a whole, so the vacancy must also get round the guest, or leave it and come back. A binding energy is positive where the two attract. The activation energies are the highest saddle over the lone guest on its site, with and without the cost of making the vacancy, and hold at low temperature while few guests are paired. But where a vacancy costs less than the binding energy, most guests on these sites are paired in equilibrium, so the one with equilibrium vacancies counts from the pair, and equals the migration barrier. Clusters aren't allowed for. A guest that prefers another sort of site has to pay that difference too. A removed host atom goes to a reservoir at either of two limits. Each is where the host meets that pure element (body-centred cubic Ta; diamond) or, if that comes first, where the other element's vacancies cost nothing. Each method has its own limits, which are named as in r²SCAN. These are outer bounds, which ignore antisites, the host's other compounds and any that the guest would form. A relaxation volume is by how much the defect would swell a free crystal, and directions are on the conventional cell's three axes.", "known_errors": "Against measurements, the main method's activation energies with equilibrium vacancies, taken at a pure element's chemical potential or midway between the two and not at these records' narrower limits, were 51% off on average (2.25 eV, and at worst 101% too high, for Mo in MoSi₂) for 10 cases in TiC, ZrC, NbC, NiAl, MoSi₂, TiSi₂, CoSi₂ and TiN, and 9 were too high. That misses our mark for the values. The other functionals erred alike. The cell's size and the search's limits explain a part. The rest, which wasn't tested, is probably that real samples are off stoichiometry, and diffuse by clusters of defects or along boundaries. So diffusion in a real film may be many decades faster. The barrier wasn't checked apart from the other terms. In tests, a final mesh 1.6 times as dense moved 9 barriers by 0.01 eV on average (0.4% of their size, and 0.03 eV at most), and 21 vacancies' formation energies by 0.03 eV on average (1.4% of their size, and 0.13 eV at most). Cells of twice the size moved 14 barriers by 0.09 eV on average (3.0% of their size, and 0.39 eV at most), and 12 vacancies' formation energies by 0.07 eV on average (2.3% of their size, and 0.29 eV at most). VASP in our DFT code's place moved 7 barriers by 0.01 eV on average (0.3% of their size, and 0.02 eV at most), and 4 vacancies' formation energies by 0.01 eV on average (0.3% of their size, and 0.02 eV at most). The search can miss a lower path or form. Of 53 routes that a test searched again, twice as hard and with other potentials, 4 ended with a saddle or a resting form over 0.1 eV lower, and 2 with one that much higher, by up to 23% of the barrier. Binding energies are less sure in proportion. The denser mesh moved 7 of them by 0.03 eV on average (9% of their size, and 0.06 eV at most), and the larger cells moved 10 by 0.04 eV (10%, and 0.14 eV at most).", "host": {"name": "TaC", "structure": "rock salt", "space_group": "Fm-3m (225)", "r²SCAN lattice constants, Å": [4.462, 4.462, 4.462], "r²SCAN bulk modulus, GPa": 336, "supercell": "128 sites, at least 12.62 Å from their images", "formation energy, eV per atom": {"r²SCAN": -0.74, "PBEsol": -0.68, "RPBE": -0.65, "optB86b-vdW": -0.7}, "r²SCAN mean Bader charges, e": {"Ta": 2.01, "C": -2.01}, "r²SCAN chemical potentials, in eV from the pure elements'": {"Ta-rich (where C vacancies cost nothing)": {"Ta": -0.85, "C": -0.63}, "C-rich": {"Ta": -1.48, "C": 0.0}}}, "values": {"migration barrier, eV": {"r²SCAN": 4.04, "PBEsol": 4.27, "RPBE": 3.94, "optB86b-vdW": 4.13, "HSE06": 4.26}, "vacancy's formation energy, eV": {"against pure Ta": {"r²SCAN": 3.47, "PBEsol": 4.18, "RPBE": 3.37, "optB86b-vdW": 3.87}, "Ta-rich (where C vacancies cost nothing)": {"r²SCAN": 2.63, "PBEsol": 3.24, "RPBE": 2.48, "optB86b-vdW": 3.07}, "C-rich": {"r²SCAN": 2.0, "PBEsol": 2.81, "RPBE": 2.07, "optB86b-vdW": 2.48}}, "activation energy with equilibrium vacancies, eV": {"Ta-rich (where C vacancies cost nothing)": {"r²SCAN": 6.8, "PBEsol": 7.63, "RPBE": 6.55, "optB86b-vdW": 7.33}, "C-rich": {"r²SCAN": 6.17, "PBEsol": 7.2, "RPBE": 6.14, "optB86b-vdW": 6.74}}, "binding energy of the lowest pair, eV": {"r²SCAN": -0.14, "PBEsol": -0.12, "RPBE": -0.13, "optB86b-vdW": -0.13}, "activation energy at a fixed concentration of vacancies, eV": {"r²SCAN": 4.18, "PBEsol": 4.39, "RPBE": 4.07, "optB86b-vdW": 4.26}, "r²SCAN binding energy of a pair 5.46 Å apart, eV": -0.14, "the path's highest hop that moves the guest": {"in which": "the guest moves 1.47 Å", "its top over the lowest pair, eV": {"r²SCAN": 0.22, "PBEsol": 0.28, "RPBE": 0.22, "optB86b-vdW": 0.26}}, "directions": "That barrier is for travel in all three dimensions.", "agreement": "r²SCAN, PBEsol, RPBE and optB86b-vdW put the migration barrier from 3.94 to 4.27 eV, a spread of 8% of r²SCAN's value."}, "rates": {"about": "Each is log₁₀ of a rate in s⁻¹, as ν exp(−E/kT) with that functional's energy. ν is 3.3 THz, the frequency in a sine-shaped well of the limiting hop's r²SCAN height, length and mass. That leaves out the entropy and the number of equivalent hops, which can add two or more decades, and an error of 0.1 eV is 0.75 decades at 400 °C.", "one pair's passages over the highest saddle": {"100 °C": {"r²SCAN": -42.0, "PBEsol": -45.1, "RPBE": -40.7, "optB86b-vdW": -43.3}, "400 °C": {"r²SCAN": -17.7, "PBEsol": -19.4, "RPBE": -17.0, "optB86b-vdW": -18.4}, "800 °C": {"r²SCAN": -6.4, "PBEsol": -7.5, "RPBE": -6.0, "optB86b-vdW": -6.9}}}, "the lowest form, in r²SCAN": {"form": "The guest is on a site of Ta, 0.37 Å from its centre. Empty site: Ta (5.4 Å from the guest).", "guest's nearest atoms' distances, Å": {"C": [2.08, 2.08, 2.14, 2.45, 2.53, 2.53]}, "guest's Bader charge, e": 0.66, "guest's Bader volume, Å³": 9.5, "guest's moment, μB": 0.0, "relaxation volume, Å³": -2.5, "atoms around the guest (x y z from it, Å)": "C 2.06 0.24 -0.15; C -0.24 -2.06 -0.16; C -0.23 0.24 2.12; C -0.24 0.23 -2.42; C -0.23 2.51 -0.15; C -2.51 0.24 -0.16; Ta 1.99 -1.99 -0.16; Ta -0.24 -1.96 2.07; Ta 1.97 0.29 2.12; Ta 1.95 0.25 -2.36; Ta -0.24 -1.95 -2.37; Ta -2.45 -1.96 -0.16; Ta 1.96 2.45 -0.20; Ta -2.43 0.24 2.05; Ta -0.18 2.44 2.10; Ta -0.23 2.42 -2.35; Ta -2.43 0.23 -2.36; Ta -2.43 2.42 -0.16"}, "the highest saddle, in r²SCAN": {"on a hop in which": "an atom of Ta moves 3.02 Å", "that atom's nearest atoms' distances, Å": {"C": [1.95, 2.04, 2.13, 2.13]}, "guest's nearest atoms' distances, Å": {"C": [1.96, 2.08, 2.08]}, "guest's Bader charge, e": 0.51, "guest's Bader volume, Å³": 9.5, "guest's moment, μB": 0.0, "relaxation volume, Å³": 4.6, "atoms around the guest (x y z from it, Å)": "C 0.28 0.28 -1.91; C 0.27 -2.01 0.44; C -2.02 0.27 0.44; C 2.48 0.37 0.46; C 0.37 2.48 0.46; Ta 1.25 1.25 1.96; Ta 0.28 -1.99 -1.82; Ta -1.99 0.28 -1.82; Ta -1.93 -1.93 0.43; C 0.04 0.04 2.90; Ta 2.50 0.27 -1.79; Ta 0.27 2.51 -1.79; Ta 2.45 -1.91 0.52; Ta -1.91 2.45 0.52; C -1.95 -1.95 -1.81; Ta 0.31 -1.99 2.67; Ta -1.99 0.31 2.67"}, "path": {"about": "Energies here are r²SCAN's with the quicker settings, over form A, which is the lowest with the final ones. These hops can be repeated without end, and each round advances the guest by 1.58 Å along [1 0 -1] on average.", "forms": {"A": {"energy, eV": 0.0, "form": "The guest is on a site of Ta, 0.37 Å from its centre. Empty site: Ta (5.4 Å from the guest)."}, "B": {"energy, eV": 0.1, "form": "The guest lies off the sites, 0.84 Å from the nearest. Empty sites: Ta (0.8 Å from the guest), Ta (2.3 Å from the guest)."}}, "hops": [{"from": "B", "to": "B", "in which": "an atom of Ta moves 3.02 Å", "top, eV": 3.91}, {"from": "B", "to": "B", "in which": "the guest moves 1.47 Å", "top, eV": 0.22}]}, "run_times": ["r²SCAN relaxation of the perfect supercell, in our DFT code (128 atoms): 65 s on 16 vCPUs (AMD EPYC).", "r²SCAN single points at the full cutoff, on the fine mesh with a search for lower electronic states, and on the coarse mesh, in our DFT code, 2 runs (127 to 128 atoms): 529 to 735 s each on 16 vCPUs (AMD EPYC).", "single points in PBEsol, RPBE, optB86b-vdW, in our DFT code, 3 runs (127 to 128 atoms): 109 to 124 s each on 8 vCPUs (AMD EPYC).", "relaxations of a reference crystal or molecule in each functional, in our DFT code, 8 runs (1 to 8 atoms): 5 to 21 s each on 8 vCPUs (AMD EPYC).", "a search for forms and paths with the learned potential PET-OMat-S 1.0, which only proposes structures (127 atoms): 1,916 s on 8 vCPUs (AMD EPYC).", "a stretch of the search for the lowest path, which is many r²SCAN relaxations and elastic bands, in our DFT code (127 atoms): 2,003 s on 16 vCPUs (AMD EPYC).", "a search for forms and paths with the learned potential PET-MAD-S 1.6, which only proposes structures (127 atoms): 2,687 s on 8 vCPUs (Intel Xeon).", "a stretch of the search for the lowest path, which is many r²SCAN relaxations and elastic bands, in our DFT code (127 atoms): 508 s on one H100.", "r²SCAN single points at the full cutoff, on the fine mesh with a search for lower electronic states, and on the coarse mesh, in our DFT code, 3 runs (127 atoms): 33 to 39 s each on one H100.", "single points in PBEsol, RPBE, optB86b-vdW, in our DFT code (127 atoms): 85 s on one H100.", "single points in HSE06, in our DFT code (127 atoms): 56 s on one H100.", "a search for single sites' forms with the learned potential PET-OMat-S 1.0, which only proposes structures, 2 runs (127 to 128 atoms): 82 to 352 s each on 4 vCPUs (Intel Xeon).", "r²SCAN relaxations of one site, in our DFT code, 2 runs (127 to 128 atoms): 87 to 320 s each on 8 vCPUs (AMD EPYC).", "r²SCAN single points at the full cutoff, on the fine mesh with a search for lower electronic states, and on the coarse mesh, in our DFT code (128 atoms): 526 s on 32 vCPUs (AMD EPYC)."]}